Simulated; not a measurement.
{"material": "amorphous Hf₂La₂O₇ on GaN", "family": "amorphous insulators on GaN and silicon carbide", "design": {"channel": "GaN", "host": "Hf", "guest": "La", "share": 0.5, "nitrogen": 0}, "what": "one cell of amorphous Hf₂La₂O₇", "formula": "Hf18La18O63", "method": "Quenched from the melt with the learned potential PET-MAD, which also gave the vibrations, and relaxed with its cell in r²SCAN (our DFT code). The gap with vibrations is from one snapshot, so its difference from the gap at rest is noisy. A gap is at Γ. It passes over one filled level for every 20 anions, and up to as many empty ones that are spread over fewer than ten atoms. The optical permittivity is from r²SCAN in VASP.", "check_against_measurements": {"summary": "Barriers for holes were compared with 18 photoemission values from three groups, mostly of simple oxides on GaN. A change of insulator within one group's values was 0.63 eV off, against 1.03 eV for predicting no change, but among the metal oxides alone it was hardly better than predicting no change. Barriers for electrons failed the same check (1.6 eV off, no better than no change), and oxynitrides, the interface's own dipole and the other properties are unchecked.", "properties": {"barrier for holes": {"bar": "missed, with an error in a change of 0.63 eV, where 0.5 was allowed and predicting no change gives 1.03", "least_change_taken_as_resolved": "0.65 eV"}}, "failed": {"barrier for electrons": "an error in a change of 1.63 eV, against a bar of 0.50 and 1.60 for predicting no change"}}, "known_limit": "Against 12 measured cases on GaN and SiC, ten of this method's conduction edges were within about 0.8 eV, as often high as low. MgO's was about 3 eV too low, and that of an oxide of Al and Ti 1.5 eV too high. So a change in the barrier for electrons between insulators was no better than predicting none.", "caveats": ["By our own rule, a cell is partly crystallised if its cations' strongest Bragg peak is over half a perfect crystal's. Glassy ones have 0.15 to 0.4 of it, and some lie between.", "The hybrid's gaps of these glasses can miss those of real films by about 2 eV either way. Silica's is 9.9 eV against a measured 8.9 (Afanas'ev and Stesmans, 2000), and MgO's barriers on GaN are 2.3 eV for holes and 0.1 for electrons, against a measured 1.2 and 2.8 (Supardan and colleagues, 2019)."], "quench_ps": 14.4, "partly_crystallised": false, "density_g_cm3": 7.524, "optical_permittivity_zz": 4.188, "gap_ev": {"r2scan": 4.224, "hse06": 5.318, "dielectric_dependent_pbe0": 5.963, "dielectric_dependent_pbe0_with_vibrations": 5.901}, "cations": {"Hf": {"anions_around": 5.944, "median_bond_angstrom": 2.09}, "La": {"anions_around": 6.944, "median_bond_angstrom": 2.479}}, "largest_force_left_ev_angstrom": 0.029, "structure_from_learned_potential": {"lattice_angstrom": [[11.504, 0.0, 0.0], [0.0, 11.504, 0.0], [0.0, 0.0, 11.504]], "sites_fractional": [["Hf", 0.8514, 0.0319, 0.4571], ["O", 0.5623, 0.9127, 0.5816], ["O", 0.9967, 0.9769, 0.8663], ["La", 0.0258, 0.5944, 0.6529], ["Hf", 0.3334, 0.106, 0.4753], ["La", 0.7271, 0.8831, 0.6985], ["La", 0.0302, 0.8452, 0.253], ["Hf", 0.3531, 0.1269, 0.2181], ["O", 0.4987, 0.7809, 0.3901], ["O", 0.4312, 0.8973, 0.774], ["O", 0.9331, 0.5517, 0.8754], ["La", 0.6357, 0.2619, 0.7511], ["O", 0.7423, 0.0821, 0.7581], ["O", 0.2894, 0.9771, 0.5887], ["O", 0.6654, 0.4895, 0.7564], ["La", 0.7092, 0.5115, 0.5529], ["La", 0.9309, 0.1767, 0.1854], ["O", 0.045, 0.76, 0.0276], ["Hf", 0.5611, 0.5365, 0.0755], ["La", 0.0868, 0.9651, 0.6822], ["O", 0.2055, 0.1242, 0.3447], ["O", 0.9009, 0.9355, 0.5918], ["O", 0.2822, 0.9833, 0.1492], ["O", 0.2235, 0.4171, 0.3843], ["La", 0.3777, 0.8156, 0.2091], ["Hf", 0.1945, 0.6181, 0.3719], ["O", 0.0137, 0.9831, 0.1034], ["O", 0.5114, 0.1269, 0.1433], ["La", 0.6271, 0.2633, 0.3177], ["Hf", 0.7698, 0.6183, 0.8315], ["Hf", 0.1201, 0.2683, 0.4121], ["O", 0.3282, 0.6085, 0.2473], ["O", 0.2053, 0.7896, 0.3321], ["O", 0.06, 0.3122, 0.254], ["Hf", 0.6407, 0.0199, 0.0896], ["Hf", 0.7273, 0.7533, 0.2727], ["O", 0.8235, 0.3039, 0.3182], ["Hf", 0.8814, 0.1202, 0.8608], ["O", 0.5561, 0.4014, 0.4566], ["O", 0.8313, 0.6375, 0.6639], ["Hf", 0.9422, 0.2822, 0.6195], ["O", 0.2283, 0.2349, 0.5482], ["O", 0.6314, 0.9212, 0.2295], ["O", 0.8891, 0.6839, 0.2729], ["O", 0.0846, 0.5637, 0.2258], ["La", 0.3965, 0.3087, 0.9426], ["La", 0.9258, 0.477, 0.3346], ["O", 0.5254, 0.6014, 0.5915], ["O", 0.6877, 0.0896, 0.4324], ["O", 0.5775, 0.673, 0.1817], ["O", 0.9247, 0.0057, 0.3104], ["O", 0.8124, 0.8047, 0.1164], ["La", 0.1658, 0.0557, 0.9952], ["O", 0.4819, 0.1545, 0.8449], ["O", 0.146, 0.4611, 0.9669], ["La", 0.9247, 0.6083, 0.0818], ["Hf", 0.7375, 0.3482, 0.0375], ["O", 0.5897, 0.3563, 0.9452], ["O", 0.2725, 0.2207, 0.0929], ["O", 0.8168, 0.2887, 0.8775], ["O", 0.7779, 0.3188, 0.6094], ["O", 0.0447, 0.625, 0.4626], ["O", 0.8313, 0.7821, 0.8647], ["O", 0.7275, 0.5479, 0.9961], ["O", 0.0146, 0.2077, 0.9672], ["O", 0.9763, 0.163, 0.4845], ["La", 0.4968, 0.5796, 0.3626], ["O", 0.4457, 0.1642, 0.6016], ["Hf", 0.3898, 0.058, 0.7355], ["Hf", 0.5842, 0.9398, 0.4127], ["O", 0.331, 0.7806, 0.9996], ["Hf", 0.5003, 0.56, 0.7597], ["O", 0.6502, 0.4186, 0.1756], ["Hf", 0.4752, 0.7883, 0.8994], ["O", 0.4075, 0.2325, 0.3578], ["O", 0.7028, 0.6074, 0.3752], ["O", 0.4181, 0.4367, 0.0974], ["La", 0.2247, 0.4262, 0.1679], ["O", 0.2358, 0.0736, 0.8059], ["O", 0.4238, 0.4046, 0.7473], ["La", 0.3926, 0.78, 0.5891], ["O", 0.313, 0.605, 0.499], ["O", 0.9802, 0.1464, 0.7201], ["O", 0.7489, 0.8629, 0.4135], ["O", 0.4889, 0.6062, 0.935], ["O", 0.6161, 0.7225, 0.7938], ["O", 0.0107, 0.3903, 0.4995], ["O", 0.3646, 0.6773, 0.7676], ["Hf", 0.9086, 0.8785, 0.9906], ["O", 0.7319, 0.1921, 0.1167], ["O", 0.907, 0.3988, 0.0712], ["Hf", 0.0014, 0.381, 0.9109], ["O", 0.1194, 0.7578, 0.7354], ["O", 0.0213, 0.3892, 0.7366], ["La", 0.195, 0.6757, 0.9024], ["O", 0.4231, 0.0036, 0.3558], ["O", 0.5574, 0.9069, 0.993], ["La", 0.3678, 0.3845, 0.5405], ["O", 0.7958, 0.0189, 0.9886]]}, "structure_after_r2scan": {"lattice_angstrom": [[10.984, -0.337, 0.028], [-0.337, 11.3, 0.796], [0.028, 0.796, 12.019]], "sites_fractional": [["Hf", 0.8658, 0.0853, 0.4559], ["O", 0.5884, 0.8191, 0.5773], ["O", 0.9932, 0.9867, 0.8568], ["La", 0.0017, 0.622, 0.6158], ["Hf", 0.3779, 0.1051, 0.4864], ["La", 0.7218, 0.8877, 0.7069], ["La", 0.9814, 0.8341, 0.2941], ["Hf", 0.346, 0.1251, 0.219], ["O", 0.514, 0.7202, 0.3765], ["O", 0.5161, 0.9199, 0.7905], ["O", 0.9453, 0.5666, 0.8489], ["La", 0.6422, 0.307, 0.6687], ["O", 0.8149, 0.1877, 0.6853], ["O", 0.3085, 0.9873, 0.6295], ["O", 0.6415, 0.5034, 0.7517], ["La", 0.6495, 0.6185, 0.5472], ["La", 0.9874, 0.1702, 0.1503], ["O", 0.0329, 0.7733, 0.0065], ["Hf", 0.5664, 0.505, 0.0779], ["La", 0.0934, 0.0193, 0.6665], ["O", 0.2358, 0.121, 0.3642], ["O", 0.8935, 0.9661, 0.5934], ["O", 0.2808, 0.9759, 0.17], ["O", 0.2652, 0.4199, 0.388], ["La", 0.3808, 0.7982, 0.2156], ["Hf", 0.1611, 0.5932, 0.3667], ["O", 0.0002, 0.9728, 0.1028], ["O", 0.5062, 0.1195, 0.1264], ["La", 0.6515, 0.2109, 0.279], ["Hf", 0.7668, 0.6184, 0.8259], ["Hf", 0.1514, 0.2682, 0.4134], ["O", 0.3069, 0.6034, 0.2471], ["O", 0.1809, 0.7707, 0.3194], ["O", 0.0906, 0.2938, 0.2572], ["Hf", 0.6414, 0.9997, 0.0825], ["Hf", 0.6913, 0.7311, 0.2551], ["O", 0.8195, 0.2565, 0.3938], ["Hf", 0.9018, 0.1469, 0.8415], ["O", 0.514, 0.418, 0.5335], ["O", 0.8074, 0.6956, 0.6659], ["Hf", 0.9609, 0.3129, 0.6133], ["O", 0.2654, 0.2217, 0.5514], ["O", 0.5918, 0.9125, 0.239], ["O", 0.8553, 0.6741, 0.2197], ["O", 0.0595, 0.5348, 0.237], ["La", 0.4011, 0.2526, 0.9402], ["La", 0.8691, 0.4703, 0.3613], ["O", 0.4437, 0.6019, 0.6307], ["O", 0.6864, 0.0455, 0.4301], ["O", 0.5654, 0.6443, 0.1661], ["O", 0.9412, 0.0338, 0.3261], ["O", 0.7637, 0.865, 0.1178], ["La", 0.1822, 0.9719, 0.999], ["O", 0.5317, 0.1841, 0.8153], ["O", 0.1467, 0.4909, 0.9634], ["La", 0.9336, 0.5865, 0.0782], ["Hf", 0.751, 0.3359, 0.0172], ["O", 0.5749, 0.3633, 0.9788], ["O", 0.2601, 0.224, 0.1031], ["O", 0.8299, 0.3145, 0.8661], ["O", 0.8289, 0.4345, 0.5765], ["O", 0.9883, 0.6429, 0.4236], ["O", 0.8169, 0.7789, 0.8808], ["O", 0.7393, 0.5337, 0.9877], ["O", 0.0284, 0.2162, 0.9464], ["O", 0.017, 0.1744, 0.5164], ["La", 0.4747, 0.4964, 0.3428], ["O", 0.5086, 0.1436, 0.5984], ["Hf", 0.4294, 0.0619, 0.7444], ["Hf", 0.5922, 0.8919, 0.416], ["O", 0.2955, 0.8037, 0.9779], ["Hf", 0.4744, 0.5616, 0.7932], ["O", 0.7041, 0.3981, 0.1746], ["Hf", 0.464, 0.7823, 0.9121], ["O", 0.4591, 0.1974, 0.3436], ["O", 0.687, 0.5636, 0.3661], ["O", 0.44, 0.4092, 0.1741], ["La", 0.2269, 0.4395, 0.1515], ["O", 0.2937, 0.0858, 0.8493], ["O", 0.3698, 0.41, 0.7959], ["La", 0.3354, 0.7768, 0.5875], ["O", 0.216, 0.6048, 0.5301], ["O", 0.0419, 0.1938, 0.7299], ["O", 0.7553, 0.8056, 0.3889], ["O", 0.4517, 0.59, 0.9665], ["O", 0.6036, 0.7061, 0.8235], ["O", 0.0541, 0.4042, 0.4786], ["O", 0.356, 0.7086, 0.7886], ["Hf", 0.888, 0.8868, 0.9859], ["O", 0.7574, 0.1692, 0.1076], ["O", 0.93, 0.3815, 0.0521], ["Hf", 0.0167, 0.3974, 0.8885], ["O", 0.1268, 0.7788, 0.6823], ["O", 0.0537, 0.4256, 0.7155], ["La", 0.1578, 0.6946, 0.8688], ["O", 0.4177, 0.9459, 0.4287], ["O", 0.5223, 0.8901, 0.0237], ["La", 0.3064, 0.422, 0.6043], ["O", 0.7726, 0.0281, 0.9351]]}, "run_times": ["r²SCAN and HSE06 on the channel's crystal in our DFT code (4 atoms): 11 s on 16 vCPUs (Intel Xeon).", "melt, quench and vibrations of the glass with PET-MAD, 6 runs (99 atoms): 818 to 2,254 s each on 4 vCPUs (AMD EPYC, Intel Xeon).", "r²SCAN relaxation of the glass in our DFT code, 6 runs (99 atoms): 129 to 934 s each on 16 vCPUs (AMD EPYC, Intel Xeon).", "levels of the glass in our DFT code, once with HSE06 and twice with dielectric-dependent PBE0, 6 runs (99 atoms): 466 to 1,230 s each on 16 vCPUs (AMD EPYC, Intel Xeon).", "melt and quench of the insulator on the channel with PET-MAD, 10 runs (276 atoms): 660 to 1,220 s each on 16 vCPUs (AMD EPYC, Intel Xeon).", "r²SCAN relaxation of the stack in our DFT code, 10 runs (366 atoms): 418 to 2,090 s each on 16 vCPUs (AMD EPYC, Intel Xeon)."]}